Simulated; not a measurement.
{"material": "β-AlIn₀.₂₅Ga₀.₇₅O₃/β-AlGaO₃ on β-Al₀.₂₅Ga₁.₇₅O₃(−201)", "family": "junctions of β-Ga₂O₃'s alloys", "design": {"substrate": "beta-Al0.25Ga1.75O3", "face": "-201", "first": "beta-AlIn0.25Ga0.75O3", "second": "beta-AlGaO3"}, "junction": "β-AlIn₀.₂₅Ga₀.₇₅O₃/β-AlGaO₃ on β-Al₀.₂₅Ga₁.₇₅O₃(−201)", "structure": "β-gallia", "substrate": "β-Al₀.₂₅Ga₁.₇₅O₃", "face": "(−201)", "method": {"program": "dft", "version": "0.2.0 for most permittivities and relaxations of superlattices", "settings": "PAW at 520 eV. Each layer is relaxed in r²SCAN as a strained bulk crystal. Its band edges are those of a dielectric-dependent hybrid, which is PBE0 with its share of exact exchange set once to the inverse of the layer's electronic permittivity in r²SCAN. r²SCAN adds the shifts from a finer k-mesh and from spin–orbit coupling. The potentials at the atoms of an r²SCAN superlattice line up the two layers, whose middles are held while the interfaces relax, and the barriers are the mean of its two interfaces'."}, "check_against_measurements": {"summary": "The barrier for electrons was compared with 10 measured junctions of β-(Al,Ga)₂O₃ on β-Ga₂O₃ (Bhuiyan et al., 2020, 2021 and 2023; Wakabayashi et al., 2018), each a valence offset from photoemission plus measured gaps, with up to 52% Al, which was rounded to eighths. Its mean error was 0.07 eV in a value and 0.12 eV in a change between two junctions, but nine of the ten come from one laboratory and are uncertain by 0.15 to 0.2 eV, and four are on (100), which isn't offered here since its calculated value depends by up to 0.2 eV on where the alloy's cell is cut. The barrier for holes, on which the type of alignment rests, failed its check, and the face's effect, alloys with In or more Al, other substrates and the gaps are unchecked.", "properties": {"barrier for electrons": {"bar": "met", "least_change_taken_as_resolved": "0.2 eV"}}, "failed": {"barrier for holes": "an error in a change of 0.133 eV, against a bar of 0.06 and 0.125 for predicting no change"}}, "warnings": "An alloy is one small ordered cell, the interfaces are undoped, and the atoms don't vibrate. Whether a layer could be grown, or would relax its strain, separate or take another structure, is untested.", "definitions": "The barrier for electrons is the second layer's conduction edge less the first's, and that for holes is the first's valence edge less the second's. Of the four methods, the last is the result, and the only one that the check against measurements speaks of. The substrate only sets the lattice in the plane. Strain is positive under tension, against a lattice that in an alloy is interpolated linearly between calculated ones.", "barriers_from_the_first_layer_into_the_second_eV": {"r²SCAN": {"electrons": 0.143, "holes": 0.173}, "HSE06": {"electrons": 0.161, "holes": 0.171}, "dielectric-dependent hybrid": {"electrons": 0.182, "holes": 0.186}, "that hybrid with spin–orbit coupling": {"electrons": 0.181, "holes": 0.186}}, "calculated_alignment": "straddling (type I)", "layers": [{"material": "β-AlIn₀.₂₅Ga₀.₇₅O₃", "is_an_ordered_model_of_an_alloy": true, "strains_along_the_cell_vectors_in_the_plane_percent": [-0.36, 0.07], "principal_strains_in_the_plane_percent": [-0.36, 0.07], "strain_along_the_growth_percent": 0.21, "mean_bonds_A": {"In–O": 2.128, "Al–O": 1.95, "Al–O in tetrahedra": 1.795, "Ga–O in tetrahedra": 1.839}, "electronic_permittivity_r2scan": 3.4, "share_of_exact_exchange": 0.294, "orbitals_of_the_edges_r2scan": {"valence": {"O 2p": 0.98, "Al 3p": 0.007}, "conduction": {"O 2s": 0.286, "O 2p": 0.092, "In 5s": 0.165, "Al 3s": 0.137, "Al 3p": 0.008, "Ga 4s": 0.296, "Ga 4p": 0.012}}, "gap_eV": {"r²SCAN": 3.479, "HSE06": 4.586, "dielectric-dependent hybrid": 5.775, "that hybrid with spin–orbit coupling": 5.776}, "structure_before_relaxing_A": {"symbols": ["O", "O", "O", "O", "O", "O", "O", "O", "O", "O", "O", "O", "In", "Al", "Al", "Al", "Al", "Ga", "Ga", "Ga"], "cell": [[14.667511, 0.0, 0.0], [0.0, 3.023, 0.0], [3.409313, 0.0, 4.657655]], "positions": [[3.2773, 0.0, 1.010711], [10.611056, 1.5115, 1.010711], [12.997421, 0.0, 1.024684], [5.663665, 1.5115, 1.024684], [8.178554, 0.0, 1.234279], [15.512309, 1.5115, 1.234279], [9.898271, 0.0, 3.423376], [2.564515, 1.5115, 3.423376], [5.079404, 0.0, 3.632971], [12.413159, 1.5115, 3.632971], [14.799524, 0.0, 3.646944], [7.465768, 1.5115, 3.646944], [5.00741, 0.0, 0.027946], [12.341165, 1.5115, 0.027946], [13.069415, 0.0, 4.629709], [5.735659, 1.5115, 4.629709], [14.660021, 0.0, 1.793197], [7.326265, 1.5115, 1.793197], [3.416804, 0.0, 2.864458], [10.750559, 1.5115, 2.864458]]}, "structure_after_relaxing_A": {"symbols": ["O", "O", "O", "O", "O", "O", "O", "O", "O", "O", "O", "O", "In", "Al", "Al", "Al", "Al", "Ga", "Ga", "Ga"], "cell": [[14.667511, 0.0, 0.0], [0.0, 3.023, 0.0], [3.443657, 0.0, 4.663531]], "positions": [[3.074884, -0.0, 1.045335], [10.709688, 1.5115, 0.929611], [13.020958, 0.0, 0.983314], [5.737595, 1.5115, 1.197326], [8.341459, 0.0, 1.193291], [15.392276, 1.5115, 1.267355], [10.108004, 0.0, 3.342631], [2.498035, 1.5115, 3.461839], [4.959468, -0.0, 3.77252], [12.562262, 1.5115, 3.68121], [14.832997, -0.0, 3.612725], [7.305285, 1.5115, 3.617268], [5.000102, -0.0, -0.011568], [12.351181, 1.5115, -0.011784], [13.214398, 0.0, 4.623043], [5.598879, 1.5115, 4.700413], [14.617996, -0.0, 1.799239], [7.452319, 1.5115, 1.763766], [3.355298, -0.0, 2.891788], [10.978597, 1.5115, 2.775993]]}}, {"material": "β-AlGaO₃", "is_an_ordered_model_of_an_alloy": true, "strains_along_the_cell_vectors_in_the_plane_percent": [1.42, 1.65], "principal_strains_in_the_plane_percent": [1.42, 1.65], "strain_along_the_growth_percent": -1.12, "mean_bonds_A": {"Al–O": 1.949, "Ga–O in tetrahedra": 1.851}, "electronic_permittivity_r2scan": 3.37, "share_of_exact_exchange": 0.297, "orbitals_of_the_edges_r2scan": {"valence": {"O 2p": 0.984, "Ga 3d": 0.01}, "conduction": {"O 2s": 0.308, "O 2p": 0.055, "Al 3s": 0.21, "Ga 4s": 0.423}}, "gap_eV": {"r²SCAN": 3.795, "HSE06": 4.918, "dielectric-dependent hybrid": 6.143, "that hybrid with spin–orbit coupling": 6.143}, "structure_before_relaxing_A": {"symbols": ["O", "O", "O", "O", "O", "O", "O", "O", "O", "O", "O", "O", "Al", "Al", "Al", "Al", "Ga", "Ga", "Ga", "Ga"], "cell": [[14.667511, 0.0, 0.0], [0.0, 3.023, 0.0], [3.340329, 0.0, 4.571754]], "positions": [[3.262331, 0.0, 0.992071], [10.596086, 1.5115, 0.992071], [12.982244, 0.0, 1.005786], [5.648489, 1.5115, 1.005786], [8.160273, 0.0, 1.211515], [15.494028, 1.5115, 1.211515], [9.847567, 0.0, 3.360239], [2.513812, 1.5115, 3.360239], [5.025596, 0.0, 3.565968], [12.359351, 1.5115, 3.565968], [14.745509, 0.0, 3.579683], [7.411754, 1.5115, 3.579683], [5.006996, 0.0, 0.027431], [12.340751, 1.5115, 0.027431], [13.000844, 0.0, 4.544323], [5.667089, 1.5115, 4.544323], [14.633462, 0.0, 1.760125], [7.299706, 1.5115, 1.760125], [3.374378, 0.0, 2.811629], [10.708134, 1.5115, 2.811629]]}, "structure_after_relaxing_A": {"symbols": ["O", "O", "O", "O", "O", "O", "O", "O", "O", "O", "O", "O", "Al", "Al", "Al", "Al", "Ga", "Ga", "Ga", "Ga"], "cell": [[14.667511, 0.0, 0.0], [0.0, 3.023, 0.0], [3.435719, 0.0, 4.562128]], "positions": [[3.306343, -0.0, 0.970176], [10.640098, 1.5115, 0.970176], [12.993099, -0.0, 0.953785], [5.659343, 1.5115, 0.953785], [8.232356, -0.0, 1.167395], [15.566112, 1.5115, 1.167395], [9.870874, -0.0, 3.394734], [2.537118, 1.5115, 3.394734], [5.110132, 0.0, 3.608343], [12.443887, 1.5115, 3.608343], [14.796887, 0.0, 3.591952], [7.463132, 1.5115, 3.591952], [4.98581, 0.0, 0.01459], [12.319565, 1.5115, 0.01459], [13.117421, -0.0, 4.547538], [5.783665, 1.5115, 4.547538], [14.66519, -0.0, 1.722855], [7.331434, 1.5115, 1.722855], [3.43804, -0.0, 2.839273], [10.771796, 1.5115, 2.839273]]}}], "superlattice": {"thicknesses_A": {"β-AlGaO₃": 13.7, "β-AlIn₀.₂₅Ga₀.₇₅O₃": 14.0}, "atoms_held": [1, 4, 7, 10, 13, 16, 19, 22, 25, 28, 31, 34, 37, 40, 43, 46, 49, 52, 55, 58, 61, 64, 67, 70, 73, 76, 79, 82, 85, 88, 91, 94, 97, 100, 103, 106, 109, 112, 115, 118], "structure_before_relaxing_A": {"symbols": ["O", "O", "O", "O", "O", "O", "O", "O", "O", "O", "O", "O", "O", "O", "O", "O", "O", "O", "O", "O", "O", "O", "O", "O", "O", "O", "O", "O", "O", "O", "O", "O", "O", "O", "O", "O", "Al", "Al", "Al", "Al", "Al", "Al", "Al", "Al", "Al", "Al", "Al", "Al", "Ga", "Ga", "Ga", "Ga", "Ga", "Ga", "Ga", "Ga", "Ga", "Ga", "Ga", "Ga", "O", "O", "O", "O", "O", "O", "O", "O", "O", "O", "O", "O", "O", "O", "O", "O", "O", "O", "O", "O", "O", "O", "O", "O", "O", "O", "O", "O", "O", "O", "O", "O", "O", "O", "O", "O", "In", "In", "In", "Al", "Al", "Al", "Al", "Al", "Al", "Al", "Al", "Al", "Al", "Al", "Al", "Ga", "Ga", "Ga", "Ga", "Ga", "Ga", "Ga", "Ga", "Ga"], "cell": [[14.667511, 0.0, 0.0], [0.0, 3.023, 0.0], [5.970617, 0.0, 27.676977]], "positions": [[3.306343, 0.0, 0.970176], [6.742062, 0.0, 5.532304], [10.177781, 0.0, 10.094432], [10.640098, 1.5115, 0.970176], [14.075817, 1.5115, 5.532304], [2.844025, 1.5115, 10.094432], [12.993099, 0.0, 0.953785], [1.761307, 0.0, 5.515913], [5.197026, 0.0, 10.078041], [5.659343, 1.5115, 0.953785], [9.095062, 1.5115, 5.515913], [12.530781, 1.5115, 10.078041], [8.232356, 0.0, 1.167395], [11.668075, 0.0, 5.729523], [15.103794, 0.0, 10.291651], [0.898601, 1.5115, 1.167395], [4.33432, 1.5115, 5.729523], [7.770039, 1.5115, 10.291651], [9.870874, 0.0, 3.394734], [13.306593, 0.0, 7.956862], [16.742312, 0.0, 12.51899], [2.537118, 1.5115, 3.394734], [5.972837, 1.5115, 7.956862], [9.408556, 1.5115, 12.51899], [5.110132, 0.0, 3.608343], [8.545851, 0.0, 8.170471], [11.98157, 0.0, 12.732599], [12.443887, 1.5115, 3.608343], [15.879606, 1.5115, 8.170471], [4.647814, 1.5115, 12.732599], [14.796887, 0.0, 3.591952], [3.565095, 0.0, 8.15408], [7.000814, 0.0, 12.716208], [7.463132, 1.5115, 3.591952], [10.898851, 1.5115, 8.15408], [14.33457, 1.5115, 12.716208], [4.98581, 0.0, 0.01459], [8.421529, 0.0, 4.576718], [11.857248, 0.0, 9.138846], [12.319565, 1.5115, 0.01459], [1.087773, 1.5115, 4.576718], [4.523492, 1.5115, 9.138846], [13.117421, 0.0, 4.547538], [16.55314, 0.0, 9.109666], [5.321348, 0.0, 13.671794], [5.783665, 1.5115, 4.547538], [9.219384, 1.5115, 9.109666], [12.655103, 1.5115, 13.671794], [14.66519, 0.0, 1.722855], [3.433398, 0.0, 6.284983], [6.869117, 0.0, 10.847111], [7.331434, 1.5115, 1.722855], [10.767153, 1.5115, 6.284983], [14.202872, 1.5115, 10.847111], [3.43804, 0.0, 2.839273], [6.873759, 0.0, 7.401401], [10.309478, 0.0, 11.963529], [10.771796, 1.5115, 2.839273], [14.207515, 1.5115, 7.401401], [2.975723, 1.5115, 11.963529], [13.382041, 0.0, 14.731719], [16.825698, 0.0, 19.39525], [5.601844, 0.0, 24.058781], [6.349334, 1.5115, 14.615995], [9.792991, 1.5115, 19.279526], [13.236648, 1.5115, 23.943057], [8.660604, 0.0, 14.669698], [12.104261, 0.0, 19.333229], [15.547918, 0.0, 23.99676], [16.044752, 1.5115, 14.88371], [4.820898, 1.5115, 19.547241], [8.264555, 1.5115, 24.210772], [3.981105, 0.0, 14.879675], [7.424762, 0.0, 19.543206], [10.868419, 0.0, 24.206737], [11.031922, 1.5115, 14.953739], [14.475579, 1.5115, 19.61727], [17.919236, 1.5115, 24.280801], [5.74765, 0.0, 17.029015], [9.191307, 0.0, 21.692546], [12.634964, 0.0, 26.356077], [12.805192, 1.5115, 17.148223], [16.248849, 1.5115, 21.811754], [19.692506, 1.5115, 26.475285], [15.266625, 0.0, 17.458904], [18.710282, 0.0, 22.122435], [7.486428, 0.0, 26.785966], [8.201908, 1.5115, 17.367594], [11.645565, 1.5115, 22.031125], [15.089222, 1.5115, 26.694656], [10.472643, 0.0, 17.299109], [13.9163, 0.0, 21.96264], [17.359957, 0.0, 26.626171], [17.612442, 1.5115, 17.303652], [6.388588, 1.5115, 21.967183], [9.832245, 1.5115, 26.630714], [15.307259, 0.0, 13.674816], [4.083405, 0.0, 18.338347], [7.527062, 0.0, 23.001878], [7.990827, 1.5115, 13.6746], [11.434484, 1.5115, 18.338131], [14.878141, 1.5115, 23.001662], [8.854044, 0.0, 18.309427], [12.297701, 0.0, 22.972958], [15.741358, 0.0, 27.636489], [15.906036, 1.5115, 18.386797], [19.349693, 1.5115, 23.050328], [2.155222, 1.5115, 0.036882], [10.257642, 0.0, 15.485623], [13.701299, 0.0, 20.149154], [17.144956, 0.0, 24.812685], [17.759476, 1.5115, 15.45015], [6.535622, 1.5115, 20.113681], [9.979279, 1.5115, 24.777212], [13.662455, 0.0, 16.578172], [17.106112, 0.0, 21.241703], [5.882258, 0.0, 25.905234], [6.618243, 1.5115, 16.462377], [10.0619, 1.5115, 21.125908], [13.505557, 1.5115, 25.789439]]}, "structure_after_relaxing_A": {"symbols": ["O", "O", "O", "O", "O", "O", "O", "O", "O", "O", "O", "O", "O", "O", "O", "O", "O", "O", "O", "O", "O", "O", "O", "O", "O", "O", "O", "O", "O", "O", "O", "O", "O", "O", "O", "O", "Al", "Al", "Al", "Al", "Al", "Al", "Al", "Al", "Al", "Al", "Al", "Al", "Ga", "Ga", "Ga", "Ga", "Ga", "Ga", "Ga", "Ga", "Ga", "Ga", "Ga", "Ga", "O", "O", "O", "O", "O", "O", "O", "O", "O", "O", "O", "O", "O", "O", "O", "O", "O", "O", "O", "O", "O", "O", "O", "O", "O", "O", "O", "O", "O", "O", "O", "O", "O", "O", "O", "O", "In", "In", "In", "Al", "Al", "Al", "Al", "Al", "Al", "Al", "Al", "Al", "Al", "Al", "Al", "Ga", "Ga", "Ga", "Ga", "Ga", "Ga", "Ga", "Ga", "Ga"], "cell": [[14.667511, 0.0, 0.0], [0.0, 3.023, 0.0], [5.970617, 0.0, 27.676977]], "positions": [[3.303515, 0.0, 0.940027], [6.742062, 0.0, 5.532304], [10.1651, 0.0, 10.083734], [10.623017, 1.5115, 0.928052], [14.075817, 1.5115, 5.532304], [2.859835, 1.5115, 10.052195], [12.959226, 0.0, 0.919059], [1.761307, 0.0, 5.515913], [5.18667, 0.0, 10.098622], [5.675205, 1.5115, 0.930645], [9.095062, 1.5115, 5.515913], [12.499635, 1.5115, 10.059095], [8.236414, 0.0, 1.141778], [11.668075, 0.0, 5.729523], [15.110867, 0.0, 10.320112], [0.8826, 1.5115, 1.159814], [4.33432, 1.5115, 5.729523], [7.75853, 1.5115, 10.282282], [9.869521, 0.0, 3.379641], [13.306593, 0.0, 7.956862], [16.990081, 0.0, 12.439046], [2.535913, 1.5115, 3.388574], [5.972837, 1.5115, 7.956862], [9.384672, 1.5115, 12.499059], [5.098731, 0.0, 3.600223], [8.545851, 0.0, 8.170471], [11.854477, 0.0, 12.817198], [12.431658, 1.5115, 3.59932], [15.879606, 1.5115, 8.170471], [4.790098, 1.5115, 12.754912], [14.786328, 0.0, 3.581398], [3.565095, 0.0, 8.15408], [7.07624, 0.0, 12.731869], [7.461018, 1.5115, 3.583344], [10.898851, 1.5115, 8.15408], [14.12216, 1.5115, 12.65892], [4.995796, 0.0, -0.00543], [8.421529, 0.0, 4.576718], [11.837845, 0.0, 9.117377], [12.285802, 1.5115, -0.036893], [1.087773, 1.5115, 4.576718], [4.52476, 1.5115, 9.11181], [13.112499, 0.0, 4.531984], [16.55314, 0.0, 9.109666], [5.43039, 0.0, 13.705519], [5.776192, 1.5115, 4.53206], [9.219384, 1.5115, 9.109666], [12.480763, 1.5115, 13.763199], [14.637123, 0.0, 1.697966], [3.433398, 0.0, 6.284983], [6.872952, 0.0, 10.869237], [7.343189, 1.5115, 1.706497], [10.767153, 1.5115, 6.284983], [14.163626, 1.5115, 10.802388], [3.426635, 0.0, 2.811682], [6.873759, 0.0, 7.401401], [10.26049, 0.0, 11.947523], [10.766162, 1.5115, 2.803323], [14.207515, 1.5115, 7.401401], [3.188058, 1.5115, 11.882287], [13.387947, 0.0, 14.758604], [16.825698, 0.0, 19.39525], [5.614752, 0.0, 24.070305], [6.371809, 1.5115, 14.66395], [9.792991, 1.5115, 19.279526], [13.222611, 1.5115, 23.987978], [8.694959, 0.0, 14.703254], [12.104261, 0.0, 19.333229], [15.558861, 0.0, 23.975521], [16.031614, 1.5115, 14.885425], [4.820898, 1.5115, 19.547241], [8.305028, 1.5115, 24.227307], [3.984595, 0.0, 14.913411], [7.424762, 0.0, 19.543206], [10.869113, 0.0, 24.186988], [11.047859, 1.5115, 14.970507], [14.475579, 1.5115, 19.61727], [17.927049, 1.5115, 24.288082], [5.755361, 0.0, 17.055401], [9.191307, 0.0, 21.692546], [12.406543, 0.0, 26.44817], [12.808332, 1.5115, 17.154864], [16.248849, 1.5115, 21.811754], [19.707594, 1.5115, 26.492718], [15.277627, 0.0, 17.465549], [18.710282, 0.0, 22.122435], [7.596212, 0.0, 26.713722], [8.218943, 1.5115, 17.376891], [11.645565, 1.5115, 22.031125], [14.959225, 1.5115, 26.676656], [10.484387, 0.0, 17.312475], [13.9163, 0.0, 21.96264], [17.28726, 0.0, 26.614068], [17.609303, 1.5115, 17.310219], [6.388588, 1.5115, 21.967183], [10.024107, 1.5115, 26.686543], [15.290348, 0.0, 13.673709], [4.083405, 0.0, 18.338347], [7.542708, 0.0, 23.023606], [8.027023, 1.5115, 13.727881], [11.434484, 1.5115, 18.338131], [14.879161, 1.5115, 23.026337], [8.860776, 0.0, 18.326062], [12.297701, 0.0, 22.972958], [15.638483, 0.0, 27.610956], [15.912368, 1.5115, 18.399584], [19.349693, 1.5115, 23.050328], [2.322141, 1.5115, -0.057175], [10.283649, 0.0, 15.512565], [13.701299, 0.0, 20.149154], [17.138107, 0.0, 24.795449], [17.743945, 1.5115, 15.460353], [6.535622, 1.5115, 20.113681], [10.022695, 1.5115, 24.81727], [13.673812, 0.0, 16.601915], [17.106112, 0.0, 21.241703], [5.92124, 0.0, 25.92273], [6.625243, 1.5115, 16.504467], [10.0619, 1.5115, 21.125908], [13.308802, 1.5115, 25.870725]]}}, "run_times": ["r²SCAN relaxation of a strained layer in the DFT code, 2 runs (20 atoms): 26 to 35 s each on 16 vCPUs (AMD EPYC, Intel Xeon).", "r²SCAN bands and permittivity of a strained layer in the DFT code, 2 runs (20 atoms): 119 to 132 s each on 16 vCPUs (AMD EPYC).", "r²SCAN, HSE06, dielectric-dependent hybrid and spin–orbit levels of a strained layer in the DFT code, 2 runs (20 atoms): 40 to 60 s each on 16 vCPUs (AMD EPYC, Intel Xeon).", "r²SCAN relaxation of the superlattice (120 atoms): 51 s on 16 vCPUs (AMD EPYC)."]}